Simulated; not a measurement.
{"formula": "GdNbO4", "space_group": "C2/c", "property": "surface energy and band edges", "of": {"face": "(1 1 0)", "termination": "GdO, with O at 0.44 Å beneath it as cut"}, "method": {"name": "r²SCAN on a slab, with HSE06 for the band edges that are marked so", "program": "dft", "known_error": "Magnets with a gap are untested, and on ten faces of other crystals ionisation energies were on average 0.8 eV too low in r²SCAN and 0.4 eV off in HSE06, and up to 1.7 and 1.1 too low."}, "notes": ["The slab was started in the crystal's magnetic order, and no other was tried at the face.", "The band edges are the crystal's own, and leave out the face's states in the gap.", "The moments are sizes, for each element's outermost atoms, however deep those lie. Each is within a sphere whose radius is about 0.4 of its atom's shortest bond, so a change in that bond at the face changes the value by that alone.", "The cut breaks 19.0 Gd–O (2.35 to 2.44 Å) bonds per nm², for the two new faces together.", "The slab's atoms weren't shaken in DFT, so any distortion that orders the orbitals at the face may have been missed. In our tests with a U on six faces whose ions have a choice of orbitals, shaking lowered two surface energies, by 12 and 23%.", "The slab is bare and stoichiometric. A learned potential (PET-OMat, with Tb for Gd) chose its cut and starting positions, from which r²SCAN relaxed it, with its middle held. A reconstruction may have been missed.", "The remaining notes are on the crystal's structure and ground state.", "In a wide-gap oxide of Ti, V, Nb, Ta, Mo or W, the gap in r²SCAN is typically 0 to 15% below the measured edge of absorption, by our tests.", "r²SCAN can choose the wrong magnetic order, or give one to a crystal that really has none."], "values": {"surface_energy_J_per_m2": 1.2, "ionisation_energy_eV": 5.59, "electron_affinity_eV": 1.45, "ionisation_energy_hse06_eV": 6.25, "electron_affinity_hse06_eV": 1.01, "gap_at_face_eV": 4.02, "filled_surface_states_above_valence_top_eV": 0.12, "tensile_surface_stress_averaged_over_directions_N_per_m": 1.6, "outer_atoms_move_out_from_slab_middle_A": {"O": 0.16, "Gd": -0.3}, "moment_within_spheres_of_topmost_atoms_μB": {"Gd": 6.79}, "their_moment_within_spheres_in_the_crystal_μB": {"Gd": 6.88}}, "structure": {"cell": {"a": 7.151, "b": 11.12, "c": 5.127, "beta": 131.62}, "sites": [["Gd", "4e", 0, 0.1286, 0.25], ["Nb", "4e", 0, 0.6072, 0.25], ["O", "8f", 0.1571, 0.2909, 0.6611], ["O", "8f", 0.2444, 0.4674, 0.1968]], "relaxed_in": "r²SCAN", "starting_structure": "a calculated one from the Materials Project", "slab": {"atoms": 60, "thickness_A": 24.1, "surface_cell": {"a": 5.13, "b": 6.61, "gamma": 68.9}}}, "ground_state": {"method": "r²SCAN", "program": "dft", "energy_above_hull_meV_per_atom": 0, "magnetic_order": "antiferromagnetic"}, "run_times": {"this_property": ["The learned potential PET-OMat, first guess at the structure, which DFT may not use (12 atoms): 9 s on 4 vCPUs (Intel Xeon).", "The learned potential PET-OMat, screening and relaxations of candidate slabs, 3 runs (at most 96 atoms): from 64 s (1 face) to 5.2 min (14 faces) on 16 vCPUs (Intel Xeon), summing to 7.7 min.", "r²SCAN relaxation in a fixed cell, 6 runs (spin-polarised, cell with vacuum): from 2.7 min (24 atoms, 12 k-points, 6 steps) to 21 min (60 atoms, 9 k-points, 8 steps) on 16 vCPUs, summing to 55 min.", "r²SCAN single point, 8 runs (spin-polarised, cell with vacuum): from 32 s (24 atoms, 16 k-points) to 6.1 min (60 atoms, 16 k-points) on 16 vCPUs, summing to 18 min.", "r²SCAN single point, 4 runs (spin-polarised): from 69 s (12 atoms, 80 k-points) to 1.9 min (24 atoms, 9 k-points, cell with vacuum) on 4 vCPUs (Intel Xeon), summing to 6.3 min.", "r²SCAN single point with band energies, 3 runs (16 k-points, spin-polarised, cell with vacuum): from 1.9 min (36 atoms, bands at 38 k-points) to 19 min (60 atoms, bands at 29 k-points) on 16 vCPUs (AMD EPYC), summing to 27 min.", "r²SCAN single point with band energies, 2 runs (12 atoms, bands at 1 k-point, spin-polarised): 32 s (32 k-points) and 38 s (45 k-points) on 4 vCPUs (Intel Xeon).", "HSE06 single point with band energies (12 atoms, 32 k-points, bands at 5 k-points, spin-polarised): 72 s on 16 vCPUs (AMD EPYC).", "HSE06 single point, 3 runs (spin-polarised, cell with vacuum): from 4.2 min (24 atoms, 9 k-points) to 18 min (36 atoms, 6 k-points) on 16 vCPUs (AMD EPYC), summing to 30 min.", "Together these used 37 vCPU-hours.", "These runs were for 3 cuts of its faces together."]}}